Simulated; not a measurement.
{"formula": "Ba6RhAg2Au", "space_group": "P2_1/c", "property": "relaxed structure and formation energy", "method": {"name": "r²SCAN", "program": "dft", "known_error": "On alloys and other crystals with few anions or none in our tests, it missed measured formation enthalpies by 0.05 eV per atom and volumes by 1.5% on average. Its competing phases and elements may have used any of our builds. Put on one zero, their energies agreed within 0.13 meV per atom in nine of ten, but about one magnetic run in fifty ended in another state."}, "notes": ["A learned potential took the relaxation's first steps, and DFT finished it. No distortion of lower symmetry was looked for, except any that an order of spins or orbitals brings, so the crystal may be unstable against one.", "The values with spin–orbit coupling rest on a further run, with no atom moved. All the others leave it out.", "The hull is built from a list of measured and predicted phases of these elements, in the same method. Most of those were relaxed by a learned potential and then loosely by DFT, which in a few left the potential's cell as it was.", "In our tests the cohesive energies of 22 transition metals missed by 0.4 eV per atom on average, and a compound carries its elements' errors in proportion.", "The states at the Fermi level are averaged over about 0.1 eV.", "A label such as Ba1 counts that element's sites, in the structure's order.", "The formation energy is relative to bcc Ba, fcc Rh, fcc Ag and fcc Au.", "Our list of phases has no other structure of this formula, so none was compared."], "structure": {"cell": {"a": 7.942, "b": 8.802, "c": 14.055, "beta": 123.03}, "sites": [["Ba", "4e", 0.105, 0.0406, 0.2408], ["Ba", "4e", 0.231, 0.6952, 0.0658], ["Ba", "4e", 0.3761, 0.1729, 0.0623], ["Rh", "2a", 0, 0, 0], ["Ag", "4e", 0.3031, 0.1063, 0.7545], ["Au", "2d", 0.5, 0, 0.5]], "relaxed_in": "r²SCAN", "before_relaxation": {"source": "a calculated one from the Alexandria database", "space_group": "P2_1/c", "cell": {"a": 7.958, "b": 8.907, "c": 14.121, "beta": 122.72}, "sites": [["Ba", "4e", 0.1021, 0.0415, 0.242], ["Ba", "4e", 0.2282, 0.694, 0.0663], ["Ba", "4e", 0.3804, 0.1727, 0.0621], ["Rh", "2a", 0, 0, 0], ["Ag", "4e", 0.3072, 0.1088, 0.7551], ["Au", "2d", 0.5, 0, 0.5]]}}, "values": {"formation_energy_eV_per_atom": -0.333, "energy_above_hull_meV_per_atom": 23, "cohesive_energy_eV_per_atom": 3.02, "band_gap_eV": 0.0, "states_at_fermi_level_per_eV_per_atom": 0.65, "unenhanced_sommerfeld_coefficient_mJ_per_K2_per_mol_of_atoms": 1.53, "density_g_per_cm3": 5.4, "volume_Å3_per_atom": 41.19, "magnetic_order": "none", "formation_energy_with_spin_orbit_eV_per_atom": -0.328, "band_gap_with_spin_orbit_eV": 0.0, "states_at_fermi_level_with_spin_orbit_per_eV_per_atom": 0.67, "dimensions_of_bonding": 3, "is_polar": false, "nearest_neighbours_Å": {"Ba–Rh": 3.03, "Ba–Au": 3.24, "Ba–Ag": 3.44}, "neighbours": {"Ba1": "1 Rh at 3.03 Å, 1 Au at 3.28 Å and 2 Ag at 3.44 and 3.52 Å", "Ba2": "1 Rh at 3.09 Å, 1 Au at 3.24 Å and 3 Ag (1 at 3.57, 1 at 3.60 and 1 at 4.25 Å)", "Ba3": "1 Rh at 3.03 Å, 1 Au at 3.31 Å and 3 Ag (1 at 3.47, 1 at 3.62 and 1 at 4.08 Å)", "Rh": "6 Ba (4 at 3.03 and 2 at 3.09 Å) [octahedron]", "Ag": "8 Ba (6 at 3.44 to 3.62 and 2 at 4.08 to 4.25 Å)", "Au": "6 Ba (2 at 3.24, 2 at 3.28 and 2 at 3.31 Å) [octahedron]"}, "lowest_mixture_of_other_formulas": [{"formula": "BaAg", "space_group": "Pnma", "share_of_atoms": 0.4, "formation_energy_eV_per_atom": -0.267, "structure_is_from": "the Materials Project"}, {"formula": "Ba5RhAu2", "space_group": "Pbam", "share_of_atoms": 0.4, "formation_energy_eV_per_atom": -0.512, "structure_is_by_analogy": true}, {"formula": "Ba3Rh", "space_group": "C2/m", "share_of_atoms": 0.2, "formation_energy_eV_per_atom": -0.224, "structure_is_by_analogy": true}], "energy_above_that_mixture_meV_per_atom": 23}, "notes_on_the_results": {"notes": ["No lower state came from starting with parallel spins. The relaxation ended with a net 0.43 μB in its cell of 20 atoms, which counts as only a trace, so the final run had no spin."]}, "run_times": {"relaxation_and_ground_state": ["The learned potential PET-MAD, first guess at the structure, which DFT may not use (20 atoms): 15 s on 4 vCPUs (AMD EPYC).", "r²SCAN single point (20 atoms, 12 k-points, spin-polarised): 34 s on 4 vCPUs (AMD EPYC).", "r²SCAN single point, 3 runs (20 atoms, 48 k-points, light settings): from 6 s to 29 s (spin-polarised) on 16 vCPUs (AMD EPYC), summing to 56 s.", "r²SCAN relaxation, 2 runs (20 atoms): 29 s (120 k-points, 2 steps) and 2.1 min (60 k-points, spin-polarised, 6 steps) on 16 vCPUs (AMD EPYC).", "r²SCAN single point with band energies (20 atoms, 60 k-points, bands at 100 k-points): 47 s on 16 vCPUs (AMD EPYC).", "r²SCAN single point with density of states (20 atoms, 24 k-points, 192-point k-mesh for the density of states): 27 s on 16 vCPUs (AMD EPYC).", "r²SCAN+SOC single point with density of states (20 atoms, 24 k-points, 192-point k-mesh for the density of states): 1.9 min on 16 vCPUs (Intel Xeon).", "Together these used 1.8 vCPU-hours."]}}